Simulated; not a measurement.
{"subject": "Diffusion of Zr along the coincidence interface of Cu(111) with C-terminated 3C-SiC(-1-1-1)", "series": ["Solutes and the host's own atoms diffusing along the coincidence interface of Cu(111) with C-terminated 3C-SiC(-1-1-1), in which the moving element changes", "Diffusion of Zr along interfaces of Cu (fcc), in which the liner or cap changes"], "method": "Plane-wave PAW r²SCAN, at a cutoff of 450 eV, with no spin–orbit coupling, zero-point energy, tunnelling or entropy. The periodic cell has 163 sites and one defect, 9.1 Å from its images. Its size is fixed, as are the atoms at its second interface, 14.4 Å away through the Cu and 10.3 Å on the other side. The perfect crystal's cell has 108 sites, and meshes that are about as dense. A learned potential proposed the defect's forms and the hops between them, some of several atoms at once, from 4.5 Å into the Cu, where heights are negative, to 1.0 Å beyond the interface. The guest wasn't tried on the sites of the SiC or inside that, where it may lie lower. An optimiser of ours then relaxed on r²SCAN's forces the forms that might be lowest, and the forms and saddles of the lowest routes, aiming at 0.03 eV/Å, on 6 k-points and with a Gaussian smearing of 0.25 eV. Those runs had no spin. It passed by those of the host's hops that the potential, corrected by the case's DFT results, put about 0.3 eV or more under their route's top. Hops in which atoms pass from site to site in a ring round the cell were left out. Each relaxed hop was traced from end to end, in steps that move no atom by more than about 1 Å, so a short one may have no points but its ends and its top. No frequencies were calculated. Each energy is a single point on 34 k-points, with a search for lower electronic states, extrapolated from a smearing of 0.15 eV. There the program solves a few k-points and interpolates to the rest, and the search's trials take a coarser mesh. The other methods are such single points on r²SCAN's deciding structures, on 34 k-points, scaled to their own volume of Cu: PBEsol (390 eV, lengths × 0.9964) and RPBE (390 eV, lengths × 1.0269). Lengths, charges and moments are r²SCAN's. A route is a chain of hops that carries Zr on without end, at least partly along the named direction, and its migration barrier is its highest point over that defect's lowest form. A guest and its vacancy or extra atom travel together, within about half the cell's width, so routes on which they part are left out. Each activation energy counts from the lowest state in its own cell, so where the interface binds the mover it can have a higher one than the crystal and still carry more. An activation energy adds the cost of forming that defect from the lowest state of Zr in the same cell, with the host's atoms taken from or given to the perfect crystal.", "known_errors": "In random cases without a gap, a second search, twice as hard and on another potential, changed the easiest direction's value by 0.03 eV on average (2% of the mean value), and by over 0.1 eV in 4 of 32, and the other direction's by 0.02 eV on average (1% of the mean value), and by over 0.1 eV in 3 of 32. In tests, mostly of metals' grain boundaries, a new search in a cell of about twice the area changed the easiest direction's value by 0.15 eV on average (8% of the mean value), and by over 0.1 eV in 7 of 12, and the other direction's by 0.13 eV on average (6% of the mean value), and by over 0.1 eV in 3 of 11. One ordered boundary or interface at 0 K isn't a real one, which is more disordered and has many routes.", "lab_check": "This sort missed its lab check, of activation energies along wires' interfaces. Differences between liners or caps were off by 0.39 eV, or 128% of their measured size. Real liners and caps are often amorphous, and ours are crystals.", "clean_interface": {"method": "r²SCAN", "surface_cells_of_wire_and_partner": [13, 9], "angle_between_their_shortest_lattice_vectors_deg": 13.9, "wire_strain_percent": 0, "partner_principal_strains_percent": [-1.4, -1.4], "wire_thickness_A": 14.4, "partner_thickness_A": 10.3, "wire_atoms_in_a_full_layer": 13, "wire_atoms_added_at_the_interface": 0, "wires_outer_layers": [{"atoms": 13, "spacing_from_the_partners_first_layer_A": 1.86}], "pairs_across_the_interface": {"Cu-C": {"shortest_A": 1.98, "within_2.5_A": {"pairs_per_nm2": 26.4, "mean_A": 2.25}}, "Cu-Si": {"shortest_A": 2.51, "within_2.92_A": {"pairs_per_nm2": 16.7, "mean_A": 2.69}}}, "work_of_separation_J_m2": 3.07, "work_of_parting_one_layer_within_the_wire_J_m2": 3.39, "found_by": "learned potentials' searches over translations and the number of the wire's atoms, with the lowest forms relaxed in r²SCAN. The orientation and termination were chosen, and the interface was kept sharp."}, "doubts": ["Some of these results are doubtful; see the notes after them."], "in_the_perfect_crystal": [{"defect": "Zr on a site", "searched": {"PET-MAD": {"starts": 5, "forms": 1}, "r²SCAN": {"forms": 1}}, "forms": [{"form": "A", "Zr": {"neighbours_A": {"Cu": [2.63, 2.63, 2.63, 2.63, 2.63, 2.63, 2.63, 2.63, 2.63, 2.63, 2.64, 2.64]}, "next_atom_beyond_those_A": 3.56, "Voronoi_volume_A3": 12.9, "from_the_nearest_Cu_site_A": 0.0, "Bader_charge_e": 1.51}, "over_the_lowest_form_eV": {"r²SCAN": 0.0}}], "lowest_form_over_the_lowest_state_of_Zr_here_eV": {"r²SCAN": 0.0, "PBEsol": 0.0, "RPBE": 0.0}}, {"defect": "Zr in place of Cu, with one Cu vacancy", "searched": {"PET-MAD": {"starts": 20, "forms": 6, "paths": 9}, "r²SCAN": {"forms": 2, "paths": 2}}, "forms": [{"form": "A", "Zr": {"neighbours_A": {"Cu": [2.57, 2.57, 2.57, 2.57, 2.64, 2.64, 2.74, 2.74, 2.74, 2.74, 2.83]}, "next_atom_beyond_those_A": 3.25, "Voronoi_volume_A3": 14.6, "from_the_nearest_Cu_site_A": 0.35, "Bader_charge_e": 1.55}, "emptiest_Cu_site_before_it_was_emptied": {"neighbours_A": {"Cu": [2.53, 2.53, 2.53, 2.53, 2.53, 2.53, 2.53, 2.53, 2.53, 2.53, 2.53, 2.53]}, "next_atom_beyond_those_A": 3.58, "Voronoi_volume_A3": 11.4}, "nearest_atom_to_that_site_now_A": 2.18, "Zr_to_that_A": 2.18, "over_the_lowest_form_eV": {"r²SCAN": 0.0}}, {"form": "B", "Zr": {"neighbours_A": {"Cu": [2.62, 2.63, 2.63, 2.63, 2.63, 2.63, 2.63, 2.64, 2.64, 2.64, 2.65, 2.65]}, "next_atom_beyond_those_A": 3.54, "Voronoi_volume_A3": 12.9, "from_the_nearest_Cu_site_A": 0.03, "Bader_charge_e": 1.51}, "emptiest_Cu_site_before_it_was_emptied": {"neighbours_A": {"Cu": [2.53, 2.53, 2.53, 2.53, 2.53, 2.53, 2.53, 2.53, 2.53, 2.53, 2.53, 2.53]}, "next_atom_beyond_those_A": 3.58, "Voronoi_volume_A3": 11.4}, "nearest_atom_to_that_site_now_A": 2.42, "Zr_to_that_A": 4.36, "over_the_lowest_form_eV": {"r²SCAN": 0.24}}], "lowest_form_over_the_lowest_state_of_Zr_here_eV": {"r²SCAN": 0.86, "PBEsol": 0.96, "RPBE": 0.81}, "main_hops": [{"hop": 1, "between_forms": ["A", "A"], "atoms_that_move_A": [["Zr", 1.84]], "Zr_at_the_top": {"neighbours_A": {"Cu": [2.49, 2.49, 2.5, 2.5, 2.8, 2.81, 2.81, 2.81]}, "next_atom_beyond_those_A": 3.27, "Voronoi_volume_A3": 15.7, "Bader_charge_e": 1.59}, "top_over_its_two_ends_eV": {"r²SCAN": [0.28, 0.28]}, "top_over_the_lowest_form_eV": {"r²SCAN": 0.28}}, {"hop": 2, "between_forms": ["A", "B"], "atoms_that_move_A": [["Cu", 2.4]], "Cu_at_the_top": {"neighbours_A": {"Cu": [2.33, 2.34, 2.35, 2.35]}, "next_atom_beyond_those_A": 2.7, "Voronoi_volume_A3": 14.4, "Bader_charge_e": -0.0}, "top_over_its_two_ends_eV": {"r²SCAN": [0.7, 0.45]}, "top_over_the_lowest_form_eV": {"r²SCAN": 0.7}}], "lowest_route_in_any_direction": {"hops_in_a_repeat": 7, "repeat_A": 2.53, "highest_hop": 2, "migration_barrier_eV": {"r²SCAN": 0.7, "PBEsol": 0.71, "RPBE": 0.58}}}, {"defect": "Zr as an interstitial, or on a site beside an interstitial Cu atom", "not_calculated": "The learned potential put this defect's forms, and any routes that it found, over 1 eV above another's."}], "at_the_interface": [{"defect": "Zr on a site", "searched": {"PET-MAD": {"starts": 26, "forms": 10}, "r²SCAN": {"forms": 1}}, "forms": [{"form": "A", "Zr": {"height_A": -0.54, "neighbours_A": {"C": [2.25, 2.27, 2.32], "Cu": [2.59, 2.59, 2.64, 2.7, 2.71, 2.77, 2.84, 2.85, 2.9], "Si": [2.76, 2.81, 2.82]}, "next_atom_beyond_those_A": 3.74, "Voronoi_volume_A3": 12.2, "from_the_nearest_Cu_site_A": 0.5, "Bader_charge_e": 1.83}, "over_the_lowest_form_eV": {"r²SCAN": 0.0}}], "lowest_form_over_the_lowest_state_of_Zr_here_eV": {"r²SCAN": 0.0, "PBEsol": 0.0, "RPBE": 0.0}}, {"defect": "Zr in place of Cu, with one Cu vacancy", "searched": {"PET-MAD": {"starts": 240, "forms": 193, "paths": 187}, "r²SCAN": {"forms": 22, "paths": 14, "further_tops_looked_at": 3}}, "forms": [{"form": "A", "Zr": {"height_A": -0.55, "neighbours_A": {"C": [2.24, 2.26, 2.29]}, "next_atom_beyond_those_A": 2.55, "Voronoi_volume_A3": 13.3, "from_the_nearest_Cu_site_A": 0.53, "Bader_charge_e": 1.88}, "emptiest_Cu_site_before_it_was_emptied": {"height_A": -0.91, "neighbours_A": {"C": [2.29, 2.49, 2.94], "Cu": [2.43, 2.47, 2.47, 2.52, 2.55, 2.56, 2.57, 2.57, 2.61], "Si": [2.51]}, "next_atom_beyond_those_A": 3.51, "Voronoi_volume_A3": 11.3}, "nearest_atom_to_that_site_now_A": 2.15, "Zr_to_that_A": 2.27, "over_the_lowest_form_eV": {"r²SCAN": 0.0}}, {"form": "B", "Zr": {"height_A": -0.54, "neighbours_A": {"C": [2.21, 2.27, 2.33], "Cu": [2.56, 2.62, 2.67, 2.77, 2.8, 2.85, 2.89, 2.89], "Si": [2.75, 2.79, 2.84]}, "next_atom_beyond_those_A": 3.71, "Voronoi_volume_A3": 13.1, "from_the_nearest_Cu_site_A": 0.48, "Bader_charge_e": 1.87}, "emptiest_Cu_site_before_it_was_emptied": {"height_A": -0.87, "neighbours_A": {"C": [2.27, 2.46, 2.89], "Cu": [2.42, 2.49, 2.49, 2.54, 2.56, 2.57, 2.58, 2.6, 2.61], "Si": [2.71]}, "next_atom_beyond_those_A": 3.08, "Voronoi_volume_A3": 11.4}, "nearest_atom_to_that_site_now_A": 2.31, "Zr_to_that_A": 2.5, "over_the_lowest_form_eV": {"r²SCAN": 0.07}}, {"form": "C", "Zr": {"height_A": -0.54, "neighbours_A": {"C": [2.2, 2.32, 2.34], "Cu": [2.53, 2.66, 2.7, 2.74, 2.76, 2.82, 2.83, 2.9, 2.92], "Si": [2.76, 2.77, 2.89]}, "next_atom_beyond_those_A": 3.68, "Voronoi_volume_A3": 12.5, "from_the_nearest_Cu_site_A": 0.88, "Bader_charge_e": 1.84}, "emptiest_Cu_site_before_it_was_emptied": {"height_A": -0.91, "neighbours_A": {"C": [2.29, 2.49, 2.94], "Cu": [2.43, 2.47, 2.47, 2.52, 2.55, 2.56, 2.57, 2.57, 2.61], "Si": [2.51]}, "next_atom_beyond_those_A": 3.51, "Voronoi_volume_A3": 11.3}, "nearest_atom_to_that_site_now_A": 1.71, "Zr_to_that_A": 4.44, "host_atoms_well_off_their_sites": 1, "over_the_lowest_form_eV": {"r²SCAN": 0.51}}, {"form": "D", "Zr": {"height_A": -0.8, "neighbours_A": {"C": [2.37, 2.37, 2.55], "Cu": [2.51, 2.53, 2.66, 2.69, 2.72, 2.82, 2.82, 2.88], "Si": [2.52]}, "next_atom_beyond_those_A": 3.3, "Voronoi_volume_A3": 13.6, "from_the_nearest_Cu_site_A": 0.86, "Bader_charge_e": 1.81}, "emptiest_Cu_site_before_it_was_emptied": {"height_A": -0.96, "neighbours_A": {"C": [2.04], "Cu": [2.43, 2.46, 2.53, 2.54, 2.54, 2.54, 2.55, 2.55, 2.6]}, "next_atom_beyond_those_A": 2.83, "Voronoi_volume_A3": 11.3}, "nearest_atom_to_that_site_now_A": 1.79, "Zr_to_that_A": 1.79, "over_the_lowest_form_eV": {"r²SCAN": 1.02}}, {"form": "E", "Zr": {"height_A": -0.55, "neighbours_A": {"C": [2.26, 2.27, 2.31], "Cu": [2.59, 2.6, 2.62, 2.7, 2.71, 2.76, 2.83, 2.84], "Si": [2.77, 2.82, 2.82]}, "next_atom_beyond_those_A": 3.74, "Voronoi_volume_A3": 12.6, "from_the_nearest_Cu_site_A": 0.5, "Bader_charge_e": 1.82}, "emptiest_Cu_site_before_it_was_emptied": {"height_A": -2.98, "neighbours_A": {"Cu": [2.5, 2.51, 2.52, 2.53, 2.53, 2.53, 2.53, 2.54, 2.54, 2.56, 2.57, 2.58]}, "next_atom_beyond_those_A": 3.45, "Voronoi_volume_A3": 11.5}, "nearest_atom_to_that_site_now_A": 2.22, "Zr_to_that_A": 3.04, "over_the_lowest_form_eV": {"r²SCAN": 1.26}}, {"form": "F", "Zr": {"height_A": -0.55, "neighbours_A": {"C": [2.26, 2.26, 2.31], "Cu": [2.6, 2.6, 2.63, 2.71, 2.72, 2.75, 2.83, 2.84, 2.89], "Si": [2.77, 2.81, 2.81]}, "next_atom_beyond_those_A": 3.76, "Voronoi_volume_A3": 12.1, "from_the_nearest_Cu_site_A": 0.52, "Bader_charge_e": 1.83}, "emptiest_Cu_site_before_it_was_emptied": {"height_A": -3.01, "neighbours_A": {"Cu": [2.49, 2.5, 2.51, 2.51, 2.52, 2.52, 2.52, 2.53, 2.54, 2.54, 2.55, 2.56]}, "next_atom_beyond_those_A": 3.54, "Voronoi_volume_A3": 11.4}, "nearest_atom_to_that_site_now_A": 2.24, "Zr_to_that_A": 3.97, "over_the_lowest_form_eV": {"r²SCAN": 1.28}}], "main_hops": [{"hop": 1, "between_forms": ["C", "D"], "atoms_that_move_A": [["Cu", 2.43], ["Zr", 1.87]], "Zr_at_the_top": {"height_A": -0.79, "neighbours_A": {"C": [2.21, 2.36], "Cu": [2.41, 2.49, 2.62, 2.79, 2.81], "Si": [2.61]}, "next_atom_beyond_those_A": 2.95, "Voronoi_volume_A3": 14.5, "Bader_charge_e": 1.83}, "top_over_its_two_ends_eV": {"r²SCAN": [1.04, 0.53]}, "top_over_the_lowest_form_eV": {"r²SCAN": 1.55}}, {"hop": 2, "between_forms": ["E", "F"], "atoms_that_move_A": [["Cu", 2.42]], "Cu_at_the_top": {"height_A": -2.97, "neighbours_A": {"Cu": [2.33, 2.34, 2.34, 2.35]}, "next_atom_beyond_those_A": 2.58, "Voronoi_volume_A3": 14.7, "Bader_charge_e": 0.01}, "top_over_its_two_ends_eV": {"r²SCAN": [0.73, 0.71]}, "top_over_the_lowest_form_eV": {"r²SCAN": 1.99}}], "lowest_route_along_[-101]": {"hops_in_a_repeat": 32, "repeat_A": {"[-101]": 2.53, "[1-21]": 8.76}, "highest_hop": 2, "migration_barrier_eV": {"r²SCAN": 1.99, "PBEsol": 1.94, "RPBE": 1.7}}, "lowest_route_along_[1-21]": {"hops_in_a_repeat": 32, "repeat_A": {"[-101]": 2.53, "[1-21]": 8.76}, "highest_hop": 2, "migration_barrier_eV": {"r²SCAN": 1.99, "PBEsol": 1.94, "RPBE": 1.7}}}, {"defect": "Zr as an interstitial, or on a site beside an interstitial Cu atom", "not_calculated": "The learned potential put this defect's forms, and any routes that it found, over 1 eV above another's."}], "result": {"in the perfect crystal": {"carried_in_r²SCAN_by": "Zr in place of Cu, with one Cu vacancy", "activation_energy_eV": {"r²SCAN": 1.56, "PBEsol": 1.67, "RPBE": 1.38}}, "along [-101]": {"carried_in_r²SCAN_by": "Zr in place of Cu, with one Cu vacancy", "activation_energy_eV": {"r²SCAN": 2.03, "PBEsol": 2.14, "RPBE": 1.78}}, "along [1-21]": {"carried_in_r²SCAN_by": "Zr in place of Cu, with one Cu vacancy", "activation_energy_eV": {"r²SCAN": 2.03, "PBEsol": 2.14, "RPBE": 1.78}}, "segregation_energy_eV_negative_if_bound": {"r²SCAN": -2.07, "PBEsol": -2.04, "RPBE": -1.95}, "easiest_top_over_the_lowest_state_in_the_perfect_crystal_eV": {"r²SCAN": -0.04, "PBEsol": 0.1, "RPBE": -0.17}, "easiest_direction_less_the_perfect_crystal_eV": {"r²SCAN": 0.47, "PBEsol": 0.46, "RPBE": 0.4}, "agreement": "The methods agree on the sign. In r²SCAN, PBEsol and RPBE the activation energy is higher along the interface. They span 0.07 eV, or 15% of the largest.", "with_the_segregation_energy_counted": {"about": "That difference plus the segregation energy is the change in the activation energy of the flux of Zr, while it's dilute and in equilibrium with the perfect crystal. A strongly bound one soon fills its sites, and then gains less.", "easiest_direction_less_the_perfect_crystal_eV": {"r²SCAN": -1.6, "PBEsol": -1.57, "RPBE": -1.56}, "agreement": "The methods agree on the sign. In r²SCAN, PBEsol and RPBE that flux has a lower activation energy along the interface. They span 0.04 eV, or 3% of the largest."}, "log10_rates": {"about": "The common logarithm of (kT/h) exp(−E/kT), per second, with that activation energy as E. The prefactor is assumed, and entropies and correlation are left out, so it may be off by a few powers of ten.", "at_100_C": {"easiest direction": {"r²SCAN": -14.5, "PBEsol": -16.0, "RPBE": -11.2, "spread": 4.8}, "perfect crystal": {"r²SCAN": -8.2, "PBEsol": -9.7, "RPBE": -5.7, "spread": 4.0}}, "at_400_C": {"easiest direction": {"r²SCAN": -2.1, "PBEsol": -2.9, "RPBE": -0.2, "spread": 2.7}, "perfect crystal": {"r²SCAN": 1.5, "PBEsol": 0.6, "RPBE": 2.8, "spread": 2.2}}}}, "structures": {"of": "Zr in place of Cu, with one Cu vacancy, at the interface, relaxed in r²SCAN", "cell_A": [[8.8487, 2.1895, 0.0], [-6.3205, 6.5684, 0.0], [0.0, 0.0, 24.6943]], "interface_at_z_A": 12.35, "symbols": "C C C C C C C C C Si Si Si Si Si Si Si Si Si Cu Cu Cu Cu Cu Cu Cu Cu Cu Cu Cu Cu Cu C C C C C C C C C Si Si Si Si Si Si Si Si Si C C C C C C C C C Si Si Si Si Si Si Si Si Si C C C C C C C C C Si Si Si Si Si Si Si Si Si Cu Cu Cu Cu Cu Cu Cu Cu Cu Cu Cu Cu Cu Cu Cu Cu Cu Cu Cu Cu Cu Cu Cu Cu Cu Cu Cu Cu Cu Cu Cu Cu Cu Cu Cu Cu Cu Cu Cu Cu Cu Cu Cu Cu Cu Cu Cu Cu Cu Cu Cu Cu Cu Cu Cu Cu Cu Cu Cu Cu Cu Cu Cu Cu Cu Cu Cu Cu Cu Cu Cu Cu Cu Cu Cu Cu Zr", "lowest_form_A": [[4.63, 6.55, 20.83], [0.0, 0.0, 20.83], [1.68, 5.85, 20.83], [-2.1, 2.19, 20.83], [5.89, 1.47, 20.83], [-1.26, 5.11, 20.84], [3.79, 3.65, 20.83], [-3.38, 7.29, 20.83], [0.86, 2.93, 20.83], [-2.52, 3.89, 21.5], [-4.64, 6.06, 21.48], [3.36, 5.35, 21.5], [-0.4, 1.71, 21.48], [1.25, 7.56, 21.48], [0.43, 4.63, 21.5], [5.48, 3.18, 21.5], [-1.69, 6.81, 21.5], [2.54, 2.43, 21.5], [5.08, 4.35, 23.7], [3.79, 6.54, 23.66], [0.0, 0.0, 23.53], [-1.2, 2.2, 23.7], [-2.51, 4.33, 23.79], [-3.81, 6.51, 23.7], [1.3, 2.2, 23.66], [0.04, 4.42, 23.79], [-1.32, 6.58, 23.79], [3.76, 2.18, 23.7], [2.54, 4.41, 23.7], [1.23, 6.62, 23.7], [6.3, 2.21, 23.66], [-0.46, 8.06, 13.22], [3.76, 3.65, 13.26], [2.95, 0.73, 13.26], [1.65, 5.82, 13.28], [0.81, 2.91, 13.28], [-0.02, 0.0, 13.32], [-1.27, 5.07, 13.23], [6.71, 4.39, 13.27], [-4.22, 4.38, 13.31], [1.24, 7.54, 13.87], [5.49, 3.2, 13.93], [-1.67, 6.73, 13.87], [3.34, 5.37, 13.89], [2.44, 2.44, 13.94], [-4.66, 6.08, 13.89], [0.4, 4.61, 13.89], [-0.45, 1.7, 13.89], [-2.54, 3.89, 13.89], [5.46, 3.16, 15.8], [3.36, 5.35, 15.79], [2.52, 2.43, 15.8], [1.24, 7.54, 15.78], [0.4, 4.62, 15.8], [-0.44, 1.7, 15.8], [-1.69, 6.81, 15.77], [-2.54, 3.89, 15.8], [-4.64, 6.09, 15.79], [7.15, 2.67, 16.42], [5.04, 4.87, 16.43], [4.2, 1.94, 16.42], [2.93, 7.06, 16.41], [2.09, 4.14, 16.43], [1.24, 1.21, 16.42], [-0.01, 6.32, 16.42], [-0.86, 3.4, 16.43], [-2.96, 5.59, 16.42], [5.05, 4.86, 18.31], [2.94, 7.06, 18.3], [2.1, 4.14, 18.31], [7.15, 2.68, 18.31], [-0.01, 6.33, 18.31], [-0.85, 3.41, 18.32], [4.2, 1.94, 18.31], [-2.96, 5.59, 18.31], [1.25, 1.22, 18.31], [-2.11, 2.19, 18.94], [4.63, 6.57, 18.94], [3.79, 3.65, 18.94], [-0.01, -0.0, 18.93], [1.68, 5.84, 18.94], [0.84, 2.92, 18.94], [5.89, 1.46, 18.94], [-1.27, 5.11, 18.95], [-3.38, 7.29, 18.94], [6.36, 3.67, 1.09], [5.07, 5.84, 1.11], [-5.04, 5.83, 1.05], [0.05, 1.46, 1.05], [-1.22, 3.65, 1.12], [-2.51, 5.84, 1.12], [2.57, 1.45, 1.09], [1.31, 3.64, 1.1], [0.03, 5.86, 1.12], [5.09, 1.49, 1.11], [3.82, 3.66, 1.11], [2.54, 5.84, 1.09], [1.29, 8.05, 1.05], [7.64, 2.93, 3.13], [-2.48, 2.93, 3.16], [-3.75, 5.12, 3.15], [1.32, 0.73, 3.13], [0.06, 2.92, 3.14], [-1.21, 5.12, 3.17], [-2.46, 7.31, 3.16], [2.59, 2.92, 3.16], [1.32, 5.12, 3.16], [0.06, 7.32, 3.16], [5.12, 2.94, 3.16], [3.84, 5.12, 3.16], [2.58, 7.31, 3.13], [-2.45, 4.39, 5.2], [-3.71, 6.59, 5.2], [1.35, 2.2, 5.2], [0.08, 4.39, 5.22], [-1.17, 6.59, 5.22], [3.89, 2.2, 5.22], [2.61, 4.39, 5.22], [1.36, 6.59, 5.22], [6.41, 2.21, 5.22], [5.13, 4.4, 5.22], [3.87, 6.59, 5.21], [0.08, 0.02, 5.2], [-1.18, 2.21, 5.2], [-1.16, 3.67, 7.26], [-2.41, 5.86, 7.25], [2.64, 1.48, 7.25], [1.38, 3.66, 7.28], [0.13, 5.86, 7.29], [5.18, 1.48, 7.29], [3.91, 3.66, 7.29], [2.65, 5.85, 7.28], [1.38, 8.05, 7.28], [6.43, 3.68, 7.27], [5.16, 5.86, 7.27], [-4.95, 5.87, 7.26], [0.1, 1.49, 7.26], [0.1, 2.97, 9.32], [-1.12, 5.16, 9.32], [-2.39, 7.3, 9.31], [2.68, 2.91, 9.38], [1.42, 5.1, 9.35], [0.14, 7.3, 9.38], [5.22, 2.94, 9.37], [3.94, 5.11, 9.35], [2.67, 7.31, 9.33], [7.72, 2.96, 9.32], [-2.4, 2.99, 9.34], [-3.65, 5.15, 9.31], [1.39, 0.79, 9.31], [1.26, 2.33, 11.37], [0.1, 4.5, 11.42], [2.76, 4.38, 11.44], [1.54, 6.49, 11.38], [6.65, 2.12, 11.39], [5.31, 4.47, 11.44], [4.07, 6.59, 11.37], [0.15, 0.03, 11.34], [-1.19, 2.27, 11.38], [-2.27, 4.66, 11.4], [-3.77, 6.61, 11.32], [4.14, 1.98, 11.8]], "top_of_the_easiest_route_A": [[4.63, 6.55, 20.83], [0.0, 0.0, 20.83], [1.68, 5.85, 20.83], [-2.1, 2.19, 20.83], [5.89, 1.47, 20.83], [-1.26, 5.11, 20.84], [3.79, 3.65, 20.83], [-3.38, 7.29, 20.83], [0.86, 2.93, 20.83], [-2.52, 3.89, 21.5], [-4.64, 6.06, 21.48], [3.36, 5.35, 21.5], [-0.4, 1.71, 21.48], [1.25, 7.56, 21.48], [0.43, 4.63, 21.5], [5.48, 3.18, 21.5], [-1.69, 6.81, 21.5], [2.54, 2.43, 21.5], [5.08, 4.35, 23.7], [3.79, 6.54, 23.66], [0.0, 0.0, 23.53], [-1.2, 2.2, 23.7], [-2.51, 4.33, 23.79], [-3.81, 6.51, 23.7], [1.3, 2.2, 23.66], [0.04, 4.42, 23.79], [-1.32, 6.58, 23.79], [3.76, 2.18, 23.7], [2.54, 4.41, 23.7], [1.23, 6.62, 23.7], [6.3, 2.21, 23.66], [-0.5, 8.08, 13.24], [3.73, 3.68, 13.27], [2.9, 0.77, 13.27], [1.64, 5.87, 13.3], [0.77, 2.96, 13.31], [-0.05, 0.05, 13.3], [-1.3, 5.14, 13.24], [6.69, 4.42, 13.26], [-4.25, 4.41, 13.3], [1.22, 7.58, 13.86], [5.46, 3.23, 13.92], [-1.72, 6.79, 13.91], [3.32, 5.41, 13.9], [2.42, 2.48, 13.96], [-4.69, 6.11, 13.88], [0.38, 4.66, 13.9], [-0.48, 1.74, 13.9], [-2.57, 3.93, 13.88], [5.44, 3.19, 15.8], [3.34, 5.38, 15.79], [2.49, 2.46, 15.82], [1.22, 7.57, 15.78], [0.39, 4.65, 15.8], [-0.46, 1.73, 15.8], [-1.72, 6.84, 15.79], [-2.55, 3.92, 15.79], [-4.67, 6.11, 15.79], [7.13, 2.7, 16.42], [5.03, 4.9, 16.42], [4.18, 1.97, 16.43], [2.92, 7.08, 16.41], [2.07, 4.17, 16.43], [1.22, 1.23, 16.43], [-0.03, 6.35, 16.42], [-0.87, 3.43, 16.43], [-2.99, 5.62, 16.42], [5.04, 4.88, 18.31], [2.93, 7.07, 18.3], [2.09, 4.15, 18.32], [7.14, 2.69, 18.31], [-0.02, 6.34, 18.31], [-0.86, 3.42, 18.32], [4.19, 1.96, 18.31], [-2.97, 5.61, 18.31], [1.24, 1.23, 18.31], [-2.12, 2.2, 18.94], [4.62, 6.58, 18.94], [3.78, 3.66, 18.94], [-0.02, 0.01, 18.94], [1.67, 5.86, 18.94], [0.83, 2.93, 18.94], [5.88, 1.48, 18.94], [-1.28, 5.12, 18.95], [-3.39, 7.3, 18.94], [6.39, 3.63, 1.08], [5.1, 5.79, 1.11], [-5.01, 5.79, 1.05], [0.08, 1.42, 1.04], [-1.19, 3.61, 1.12], [-2.48, 5.79, 1.12], [2.6, 1.41, 1.09], [1.34, 3.6, 1.1], [0.06, 5.82, 1.12], [5.12, 1.45, 1.11], [3.85, 3.61, 1.11], [2.58, 5.8, 1.09], [1.33, 8.01, 1.04], [7.72, 2.85, 3.12], [-2.41, 2.84, 3.16], [-3.68, 5.03, 3.15], [1.39, 0.65, 3.13], [0.13, 2.84, 3.15], [-1.14, 5.04, 3.16], [-2.4, 7.23, 3.15], [2.65, 2.84, 3.16], [1.38, 5.03, 3.16], [0.13, 7.24, 3.14], [5.19, 2.87, 3.15], [3.9, 5.04, 3.17], [2.64, 7.23, 3.13], [-2.36, 4.26, 5.2], [-3.61, 6.45, 5.17], [1.45, 2.08, 5.22], [0.18, 4.26, 5.22], [-1.07, 6.47, 5.2], [4.0, 2.1, 5.19], [2.69, 4.27, 5.25], [1.44, 6.47, 5.21], [6.51, 2.1, 5.19], [5.22, 4.28, 5.22], [3.95, 6.47, 5.21], [0.18, -0.09, 5.2], [-1.08, 2.08, 5.2], [-1.04, 3.5, 7.25], [-2.28, 5.69, 7.23], [2.83, 1.29, 7.17], [1.51, 3.45, 7.33], [0.25, 5.69, 7.27], [5.32, 1.34, 7.26], [4.0, 3.5, 7.32], [2.74, 5.7, 7.28], [1.51, 7.92, 7.25], [6.54, 3.53, 7.26], [5.25, 5.72, 7.27], [-4.82, 5.74, 7.26], [0.27, 1.33, 7.32], [0.1, 2.79, 9.36], [-0.99, 4.95, 9.3], [-2.12, 7.1, 9.31], [1.54, 4.86, 9.34], [0.33, 7.13, 9.31], [5.3, 2.8, 9.34], [4.01, 4.96, 9.35], [2.81, 7.18, 9.31], [7.83, 2.79, 9.3], [-2.35, 2.82, 9.31], [-3.55, 5.04, 9.28], [2.15, 1.66, 9.38], [1.29, 2.08, 11.51], [0.27, 4.18, 11.41], [-0.88, 6.29, 11.37], [2.82, 4.28, 11.41], [1.61, 6.34, 11.34], [6.64, 1.95, 11.34], [5.34, 4.36, 11.4], [4.12, 6.51, 11.35], [0.19, -0.12, 11.31], [-1.17, 2.05, 11.38], [-2.25, 4.36, 11.37], [-3.67, 6.5, 11.23], [4.06, 2.01, 11.77]]}, "notes_on_the_results": {"doubts": ["For Zr in place of Cu, with one Cu vacancy, at the interface: in this narrow cell it can travel through its periodic image, by a closed row of displaced atoms or by leaving a part of itself behind, which is no lone defect's route. Such forms, and the hops whose proposed paths do so, were set aside. "]}, "run_times": ["search for forms and paths on the learned potential PET-MAD, 20 runs (107 to 163 atoms): 2 to 4,413 s each on 8 vCPUs (AMD EPYC, AMD EPYC 9755, Intel Xeon).", "search for forms and paths on the learned potential PET-MAD, 4 runs (162 to 164 atoms): 31 to 9,112 s each on 16 vCPUs (AMD EPYC, AMD EPYC 9755, Intel Xeon).", "force constants on the learned potential PET-MAD, from which DFT's optimiser starts, 12 runs (162 to 163 atoms): 75 to 479 s each on 8 vCPUs (AMD EPYC, AMD EPYC 9755, Intel Xeon).", "r²SCAN relaxations of forms, paths and saddles in the DFT code, 16 runs (162 to 163 atoms): 17 to 139 s each on one H100.", "r²SCAN single point, with a search for lower electronic states, in the DFT code, 11 runs (108 to 163 atoms): 33 to 47 s each on one H100.", "PBEsol stresses of the perfect crystal, for its lattice, in the DFT code (1 atoms): 4 s on 16 vCPUs (AMD EPYC).", "PBEsol single point, with a search for lower electronic states, in the DFT code, 3 runs (162 to 163 atoms): 24 to 33 s each on one H100.", "RPBE stresses of the perfect crystal, for its lattice, in the DFT code (1 atoms): 5 s on 16 vCPUs (AMD EPYC).", "RPBE single point, with a search for lower electronic states, in the DFT code, 3 runs (162 to 163 atoms): 25 to 31 s each on one H100.", "PBEsol single point, with a search for lower electronic states, in the DFT code (163 atoms): 26 s on one H200.", "RPBE single point, with a search for lower electronic states, in the DFT code (163 atoms): 27 s on one H200.", "r²SCAN relaxations of forms, paths and saddles in the DFT code, 5 runs (107 to 108 atoms): 172 to 325 s each on 8 vCPUs (AMD EPYC 9755, Intel Xeon 6975P-C).", "PBEsol single point, with a search for lower electronic states, in the DFT code, 4 runs (107 to 108 atoms): 364 to 704 s each on 8 vCPUs (AMD EPYC, AMD EPYC 9755).", "RPBE single point, with a search for lower electronic states, in the DFT code, 4 runs (107 to 108 atoms): 389 to 747 s each on 8 vCPUs (AMD EPYC, AMD EPYC 9755).", "r²SCAN single point, with a search for lower electronic states, in the DFT code, 5 runs (107 to 108 atoms): 371 to 861 s each on 16 vCPUs (AMD EPYC, AMD EPYC 9755, Intel Xeon 6975P-C)."]}